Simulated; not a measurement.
{"material": "amorphous SiO₂/largely crystalline HfO₂ with an oxide layer of 50% Ca and 50% Zr", "family": "dipole layers between amorphous silica and largely crystalline hafnia", "design": {"dopant": "Zr", "codopant": "Ca", "share": 50}, "added_cations_1e14_per_cm2": {"Ca": 3.63, "Zr": 3.63}, "method": "Learned potentials made this structure. NEP89 quenched the two films, and PET-MAD relaxed them, and then, with every mass set to 25 u, melted the middle of the stack at 5000 K, held it at 3200 K for 4.5 ps, cooled it to 1400 K in 9 ps and then to 100 K, and relaxed it. r²SCAN at 500 eV (PAW, Γ point, dipole correction) then relaxed it for up to 12 steps, towards 0.12 eV/Å. Atoms tagged 0 stayed where the potentials put them, and those tagged 2 moved as one body. The undoped stacks' and crystalline oxides' values were calculated beforehand in the DFT code, with the same PAW files. A threshold shift is the vacuum step of a blank, which is the same stack with a layer of HfO₂, less this stack's.", "check_against_measurements": "This method missed its check: for six elements, differences between mean shifts were 0.32 V off, where 0.25 was allowed and predicting no change gives 0.44. That supports a large change's direction, and not its size. The other quantities are unchecked. No measured shift was compared for Ca. No measured shift was compared for Zr.", "limits": "There is no silicon channel, gate metal or fixed charge, and the layer was put at the interface by hand. The potentials have no explicit long-range electrostatics. PET-MAD's energies favour large dipoles more than r²SCAN's do, so it probably exaggerates differences between layers. The slab's free faces can set its gap. The melt's height is fixed by an assumed volume for each oxide, which the added thickness mostly repeats.", "note": "This is one small glass. Its step scatters from glass to glass by 0.6 to 1.2 V, depending on the layer, so only the mean of many is a prediction. A state's shares are as the DFT code divides it among the atoms, and another division would give other shares.", "zero_of_the_shifts": "The blank only adds HfO₂ to HfO₂, which should shift nothing, yet its vacuum step lies 0.26 ± 0.05 V from that of the stack with no layer, for an unknown cause. So the zero of these shifts is unsure by about that much, and those from the blank were mostly more negative than the measured ones.", "threshold_shift_of_all_cells_V": {"mean": -0.482, "standard_error": 0.075, "cells": 127, "mean_from_the_stack_with_no_layer": -0.213}, "r2SCAN": {"vacuum_step_hafnia_less_silica_eV": -2.095, "slab_gap_eV": 3.678, "highest_filled_state_shares": {"Si": 0.04, "O": 0.94, "Hf": 0.0, "Zr": 0.0, "Ca": 0.01}, "lowest_empty_state_shares": {"Si": 0.0, "O": 0.39, "Hf": 0.61, "Zr": 0.0, "Ca": 0.0}, "threshold_shift_V": 0.469, "largest_force_left_eV_per_angstrom": 0.089, "dopants": {"Ca": {"effective_coordination_number": 4.32, "oxygen_bond_angstrom": 2.323, "share_of_its_oxygens_on_Si": 0.71, "share_of_its_oxygens_on_Hf": 0.41}, "Zr": {"effective_coordination_number": 5.16, "oxygen_bond_angstrom": 2.081, "share_of_its_oxygens_on_Si": 0.35, "share_of_its_oxygens_on_Hf": 0.65}}, "Si_O_Si_bridges": 39, "oxygens_on_one_Si": 18, "O_O_bonds": 0}, "structure_from_the_learned_potentials": {"cell_angstrom": [10.5, 10.5, 29.0], "elements": "Si Si O O Si O O Si O Si Si Si O O O O Si Si O O O O Si O O O O O Si O Si O O O O O Si O Si O Si O O O O O O O O O Si O Si Si Si Si O Si O O O O O Si Si O O O O O O Si O O O O O O Hf O O O O O Hf O O Hf O Hf O O Hf O O O Hf Hf O Hf Hf O O Hf O O O O Hf Hf O Hf Hf Hf O O O O Hf O O O O O O O Hf O Hf Hf O O Hf O O O O Hf Hf Hf O Hf O O Zr O Ca O O O Zr O Zr Zr Ca O Ca Ca O O O O O O", "tags": "10011110111001011101001010100101101010011100011111101000111000010011101011221221211222222111112112122221121222212121111222111111212221212121112211111111111111111111", "positions_angstrom": [[8.722, 4.727, 12.991], [10.06, 7.42, 6.305], [2.42, 7.739, 7.443], [3.64, 7.8, 9.658], [9.776, 0.555, 13.69], [0.465, 3.435, 9.441], [5.118, 6.523, 11.571], [6.4, 3.985, 6.851], [5.795, 8.899, 10.108], [3.1, 2.798, 11.092], [1.353, 2.135, 15.416], [7.18, 6.887, 5.998], [9.618, 8.591, 7.356], [4.268, 2.838, 12.184], [2.889, 2.609, 8.367], [0.924, 9.84, 10.148], [0.446, 4.147, 10.91], [7.095, 5.216, 9.367], [6.654, 5.325, 5.908], [0.307, 5.753, 10.772], [2.307, 5.9, 5.647], [6.117, 7.909, 5.268], [5.142, 7.399, 10.178], [0.992, 3.598, 6.841], [3.905, 3.972, 10.105], [8.722, 7.001, 5.439], [1.123, 8.807, 12.616], [6.251, 1.048, 8.415], [8.091, 9.01, 7.721], [9.646, 8.2, 10.918], [3.432, 8.661, 8.293], [2.561, 1.372, 10.466], [9.723, 9.787, 14.69], [0.709, 1.144, 8.289], [5.848, 6.271, 9.178], [4.889, 4.062, 7.421], [9.425, 6.626, 10.93], [2.571, 5.163, 8.122], [4.986, 8.916, 5.893], [0.025, 7.812, 16.586], [1.785, 0.39, 9.339], [9.849, 0.173, 12.11], [0.806, 8.001, 5.401], [0.138, 6.085, 7.065], [6.625, 2.439, 6.27], [0.312, 1.733, 14.155], [6.588, 0.706, 10.988], [8.781, 6.237, 12.39], [6.65, 4.167, 10.521], [8.411, 6.076, 9.786], [3.762, 5.745, 15.111], [2.778, 10.134, 8.286], [0.188, 9.333, 11.496], [1.266, 2.675, 8.176], [3.678, 4.028, 8.487], [6.469, 0.862, 6.79], [6.264, 9.838, 14.389], [6.97, 0.725, 14.728], [9.036, 4.741, 14.542], [7.447, 4.266, 8.05], [7.717, 10.283, 6.734], [4.834, 8.659, 7.499], [3.55, 8.438, 5.206], [6.554, 10.334, 9.698], [1.484, 5.181, 6.896], [7.299, 7.582, 7.484], [1.787, 3.618, 11.636], [7.954, 9.649, 9.18], [8.263, 1.279, 13.806], [5.354, 0.035, 5.865], [3.205, 9.324, 15.327], [2.321, 7.546, 5.828], [4.901, 6.912, 15.437], [0.209, 5.619, 18.563], [3.687, 4.347, 23.743], [6.132, 7.841, 23.79], [7.886, 6.044, 18.165], [6.452, 6.089, 21.978], [7.569, 0.842, 22.258], [2.366, 9.579, 18.265], [3.731, 6.086, 21.782], [7.814, 7.8, 20.106], [7.804, 9.568, 18.275], [8.986, 9.589, 21.781], [7.57, 4.34, 22.264], [8.94, 7.842, 23.739], [3.686, 0.842, 23.733], [2.321, 7.838, 22.26], [6.127, 0.837, 23.783], [5.335, 4.568, 12.085], [5.114, 0.769, 19.669], [2.608, 0.88, 20.131], [9.196, 9.635, 19.743], [7.396, 7.972, 16.368], [8.934, 0.844, 23.735], [5.294, 9.505, 17.691], [9.031, 9.183, 16.477], [10.234, 6.089, 23.367], [5.092, 7.939, 19.795], [2.321, 4.341, 22.264], [4.986, 9.587, 23.362], [6.451, 2.592, 21.976], [1.206, 9.59, 21.98], [6.594, 4.38, 18.29], [7.156, 4.207, 12.951], [6.131, 4.336, 23.794], [0.199, 2.894, 18.605], [8.98, 2.595, 21.782], [4.983, 6.088, 23.37], [2.317, 0.841, 22.263], [3.73, 2.597, 21.784], [9.177, 6.153, 19.68], [7.572, 7.839, 22.264], [3.958, 2.556, 19.591], [1.202, 6.089, 21.973], [10.327, 7.907, 19.776], [10.273, 9.86, 18.023], [8.126, 4.326, 20.084], [9.141, 2.479, 19.719], [8.938, 4.347, 23.74], [3.734, 9.587, 21.778], [1.2, 2.59, 21.973], [2.59, 7.808, 20.149], [5.393, 6.102, 18.146], [2.627, 4.37, 19.948], [2.423, 6.286, 14.542], [1.24, 0.918, 18.464], [7.855, 2.557, 18.151], [10.233, 9.589, 23.369], [3.908, 6.116, 19.607], [0.882, 7.837, 23.79], [0.877, 0.841, 23.792], [4.983, 2.59, 23.369], [5.179, 4.194, 19.751], [0.881, 4.337, 23.79], [2.587, 6.337, 18.048], [3.69, 7.84, 23.732], [3.875, 9.56, 19.618], [10.232, 2.59, 23.367], [6.596, 7.756, 18.379], [2.658, 2.502, 18.063], [6.594, 0.826, 18.258], [6.457, 9.588, 21.97], [8.98, 6.092, 21.782], [1.198, 7.823, 18.271], [6.595, 4.188, 16.316], [7.051, 6.0, 15.168], [10.345, 0.807, 20.03], [4.723, 4.723, 14.162], [3.524, 4.672, 16.384], [4.658, 3.048, 15.717], [7.775, 0.848, 20.071], [4.944, 8.928, 15.663], [1.659, 4.352, 17.796], [7.805, 2.257, 11.535], [7.646, 0.616, 16.243], [1.396, 8.196, 14.622], [8.89, 3.055, 15.968], [0.811, 3.56, 16.063], [2.929, 2.217, 15.098], [9.626, 3.769, 11.907], [5.926, 1.928, 14.696], [0.944, 1.012, 16.492], [5.274, 2.409, 17.701]]}, "structure_after_r2SCAN": {"cell_angstrom": [10.5, 10.5, 29.0], "elements": "Si Si O O Si O O Si O Si Si Si O O O O Si Si O O O O Si O O O O O Si O Si O O O O O Si O Si O Si O O O O O O O O O Si O Si Si Si Si O Si O O O O O Si Si O O O O O O Si O O O O O O Hf O O O O O Hf O O Hf O Hf O O Hf O O O Hf Hf O Hf Hf O O Hf O O O O Hf Hf O Hf Hf Hf O O O O Hf O O O O O O O Hf O Hf Hf O O Hf O O O O Hf Hf Hf O Hf O O Zr O Ca O O O Zr O Zr Zr Ca O Ca Ca O O O O O O", "tags": "10011110111001011101001010100101101010011100011111101000111000010011101011221221211222222111112112122221121222212121111222111111212221212121112211111111111111111111", "positions_angstrom": [[8.842, 4.666, 12.963], [10.06, 7.42, 6.305], [2.42, 7.739, 7.443], [3.662, 7.793, 9.655], [10.034, 0.495, 13.626], [0.482, 3.424, 9.439], [5.156, 6.5, 11.576], [6.4, 3.985, 6.851], [5.806, 8.902, 10.115], [3.156, 2.78, 11.08], [1.651, 2.027, 15.317], [7.18, 6.887, 5.998], [9.618, 8.591, 7.356], [4.335, 2.821, 12.163], [2.889, 2.609, 8.367], [0.979, 9.769, 10.082], [0.52, 4.139, 10.893], [7.119, 5.206, 9.369], [6.654, 5.325, 5.908], [0.371, 5.74, 10.751], [2.307, 5.9, 5.647], [6.117, 7.909, 5.268], [5.162, 7.397, 10.184], [0.992, 3.598, 6.841], [3.943, 3.965, 10.094], [8.722, 7.001, 5.439], [1.25, 8.63, 12.493], [6.251, 1.048, 8.415], [8.091, 9.01, 7.721], [9.67, 8.164, 10.885], [3.432, 8.661, 8.293], [2.571, 1.361, 10.466], [10.0, 9.729, 14.631], [0.709, 1.144, 8.289], [5.878, 6.265, 9.19], [4.889, 4.062, 7.421], [9.478, 6.588, 10.918], [2.571, 5.163, 8.122], [4.986, 8.916, 5.893], [0.327, 7.704, 16.479], [1.793, 0.387, 9.328], [10.033, 0.096, 12.063], [0.806, 8.001, 5.401], [0.138, 6.085, 7.065], [6.625, 2.439, 6.27], [0.608, 1.648, 14.054], [6.622, 0.71, 10.988], [8.882, 6.19, 12.397], [6.703, 4.139, 10.52], [8.449, 6.037, 9.794], [4.006, 5.641, 15.15], [2.778, 10.134, 8.286], [0.289, 9.23, 11.431], [1.266, 2.675, 8.176], [3.678, 4.028, 8.487], [6.469, 0.862, 6.79], [6.616, 9.705, 14.275], [7.252, 0.614, 14.66], [9.233, 4.628, 14.495], [7.447, 4.266, 8.05], [7.717, 10.283, 6.734], [4.834, 8.659, 7.499], [3.55, 8.438, 5.206], [6.564, 10.337, 9.696], [1.484, 5.181, 6.896], [7.299, 7.582, 7.484], [1.857, 3.619, 11.624], [7.963, 9.651, 9.18], [8.539, 1.244, 13.786], [5.354, 0.035, 5.865], [3.549, 9.256, 15.185], [2.321, 7.546, 5.828], [5.153, 6.797, 15.479], [0.514, 5.491, 18.454], [4.028, 4.187, 23.648], [6.473, 7.681, 23.696], [8.201, 5.896, 18.062], [6.793, 5.93, 21.884], [7.91, 0.682, 22.164], [2.664, 9.42, 18.159], [4.072, 5.926, 21.688], [8.128, 7.639, 20.011], [8.097, 9.406, 18.192], [9.327, 9.429, 21.687], [7.911, 4.181, 22.17], [9.281, 7.682, 23.644], [4.027, 0.682, 23.639], [2.662, 7.679, 22.165], [6.468, 0.677, 23.689], [5.411, 4.55, 12.068], [5.435, 0.601, 19.596], [2.926, 0.719, 20.029], [9.511, 9.491, 19.642], [7.679, 7.835, 16.274], [9.275, 0.684, 23.64], [5.582, 9.369, 17.595], [9.318, 9.042, 16.38], [10.575, 5.929, 23.273], [5.406, 7.801, 19.699], [2.662, 4.181, 22.17], [5.326, 9.427, 23.267], [6.792, 2.432, 21.881], [1.547, 9.43, 21.886], [6.912, 4.223, 18.237], [7.275, 4.176, 12.935], [6.472, 4.176, 23.699], [0.514, 2.751, 18.516], [9.32, 2.435, 21.687], [5.324, 5.928, 23.275], [2.658, 0.681, 22.168], [4.071, 2.437, 21.689], [9.487, 6.01, 19.578], [7.913, 7.679, 22.169], [4.273, 2.388, 19.493], [1.543, 5.929, 21.878], [10.633, 7.765, 19.659], [10.549, 9.755, 17.911], [8.451, 4.174, 19.991], [9.467, 2.322, 19.628], [9.279, 4.187, 23.645], [4.075, 9.427, 21.683], [1.542, 2.43, 21.878], [2.909, 7.661, 20.059], [5.71, 5.937, 18.097], [2.942, 4.215, 19.852], [2.665, 6.209, 14.618], [1.55, 0.765, 18.354], [8.175, 2.4, 18.066], [10.574, 9.429, 23.274], [4.217, 5.969, 19.519], [1.223, 7.677, 23.695], [1.218, 0.681, 23.697], [5.324, 2.43, 23.274], [5.497, 4.02, 19.685], [1.222, 4.177, 23.696], [2.902, 6.205, 17.969], [4.031, 7.68, 23.638], [4.181, 9.408, 19.51], [10.573, 2.43, 23.272], [6.899, 7.603, 18.287], [2.97, 2.341, 17.968], [6.903, 0.672, 18.18], [6.798, 9.428, 21.876], [9.321, 5.932, 21.687], [1.499, 7.66, 18.158], [6.866, 4.033, 16.269], [7.278, 5.855, 15.127], [10.672, 0.655, 19.94], [4.94, 4.638, 14.168], [3.797, 4.522, 16.384], [4.936, 2.917, 15.671], [8.101, 0.694, 19.98], [5.271, 8.821, 15.554], [1.965, 4.202, 17.717], [7.884, 2.227, 11.504], [7.906, 0.485, 16.179], [1.705, 8.156, 14.504], [9.21, 2.931, 15.903], [1.111, 3.442, 15.978], [3.222, 2.108, 15.0], [9.709, 3.722, 11.866], [6.163, 1.776, 14.623], [1.248, 0.893, 16.385], [5.572, 2.246, 17.644]]}, "run_times": ["melt and quench of 2 cells with the learned potential PET-MAD, 64 runs (164 atoms): 1,963 to 5,732 s each on 4 vCPUs (AMD EPYC, Intel Xeon).", "r²SCAN relaxation, 127 runs (164 atoms): 104 to 916 s each on 16 vCPUs (AMD EPYC, Intel Xeon).", "HSE06 single point, 4 runs (164 atoms): 477 to 692 s each on 16 vCPUs (AMD EPYC, Intel Xeon)."]}